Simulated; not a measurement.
{"step": "Si2H6* → 2 SiH3*", "covered_by": "F*, 24 in the cell, or 17.7 a nm²", "face": "Mo₃Si(110)", "about": "Part of a network of reactions for the thermal atomic layer deposition of Mo3Si on itself. The slab was cut from the crystal at rev-vdW-DF2's lattice (a = 4.891 Å), and is 6.7 Å thick, with its lowest 44% of atoms held and Si outermost. In rev-vdW-DF2 it had the lowest surface energy of 15 endings of 5 low-index faces that aren't polar, each in its smallest cell, at chemical potentials midway between those of the film's equilibria with its two neighbouring solids. In rev-vdW-DF2's tests of this slab with Cl, CO and an adatom, a finer k-mesh than the energies' moved an energy of adsorption by up to 0.008 eV (0.5%), a wider cell (where the site was the same) by 0.005 eV (0.3%), and more held layers by 0.05 eV (3.1%), where the percentages are of those energies' mean size.", "method": "Plane-wave PAW DFT in our DFT code. rev-vdW-DF2 made the structures and vibrations, from starts that learned potentials proposed, and r²SCAN+rVV10, optB88-vdW and RPBE are single points on those structures. optB88-vdW is close kin to rev-vdW-DF2, so their agreement shows little. RPBE has no dispersion, so it binds large fragments too weakly, to the slab and to each other. A star marks what is adsorbed. Energies are electronic, with no zero-point energy unless they say so. PET-MAD ran with D3 dispersion. The slab is Mo48Si24, with its lowest 32 atoms held, in a cell of 1.35 nm² by 25 Å, with a dipole correction. Its k-mesh is 2×2 shifted for structures and 3×3 shifted for energies, which are extrapolated from a Gaussian smearing of 0.2 eV. Each energy had a search for lower electronic states. rev-vdW-DF2's also tested for a magnet, and the other methods have spin only where it found one. In a bond or a structure the slab's atoms are marked (s) and the layer's (l), and z is from the slab's highest atom under the layer alone. Atoms count as bonded within 1.22 times the sum of their covalent radii plus 0.1 Å, and hollows of different stacking aren't told apart. Wavenumbers are with the slab held still, so by the reduced mass the stretch of a bond to one of its atoms is too low, by up to about half where that atom is much the lighter. The layer is held still too, so the stretch of a heavy atom's bond to one of its light atoms can be several times too low. The layer's copies are spectators, and whatever the equation names is added to them. Every structure has that same count, which stay whole on the slab but are arranged anew, and its energy is taken against the layer alone, as its own search arranged it, which needn't be the lowest way. What is added can squeeze the spectators into the rest of a small cell, which can cost more than on a wide face at this coverage. Only a metal atom that is added, bare or in a complex, may bond to spectators, and not if one of its ligands is their like. Any other bond to one counts as another species, and so as another step. Whether such a layer would form, or last at a process's temperature, isn't tested here. Each reactant and product is at its lowest found, in a cell of its own with the whole layer. But Si2H6* was sought by landing the free molecule, so a lower form may lie behind a barrier. A path may pass through such a form, and the values still count from the given one.", "the_layer_alone_in_rev-vdW-DF2": {"copies_by_their_bonds": {"F to 1 Mo and 1 Si": 16, "F to 1 Si": 8}, "it_rebuilds_the_face": "It moves atoms of the slab by up to about 0.9 Å."}, "search": "The learned potential PET-MAD began 36 scans and 80 guesses with the bonds half made, tried tops in 64 further arrangements of the spectators, and refined the lowest.", "known_errors": ["Against 15 barriers of small molecules on Ru, Rh, Ir and NiAl, derived from measurements (three are those of functionals that match molecular beams, one of them RPBE), the mean absolute error was 0.41 eV (46% of the mean size) in rev-vdW-DF2, 0.50 (55%) in r²SCAN+rVV10, 0.35 (39%) in optB88-vdW and 0.16 (18%) in RPBE. On average rev-vdW-DF2 put the 7 from the gas 0.56 eV (77%) too low, the 5 splittings on the surface 0.29 eV (31%) too low and the 3 recombinations 0.28 eV (22%) too high. In rev-vdW-DF2, 29 differences between them of over 0.2 eV (0.87 on average) were 58% off, and 86% had the right sign. So rev-vdW-DF2 missed our pass mark (0.2 eV and 25%, with differences under 50% off and 85% right in sign). RPBE met it. Trends between faces are barely tested. No measured case had a halogen, a precursor or a large ligand, or was on Mo or a silicide.", "That check is of clean faces. Among spectators only two values were checked, water's binding among O on Ru and CO's barrier to burning among O on Rh (with 0.44 of a layer, against the measured 0.5), and the mean absolute error was 0.18 eV (20% of the mean size) in rev-vdW-DF2, 0.33 (37%) in r²SCAN+rVV10, 0.18 (21%) in optB88-vdW and 0.27 (30%) in RPBE. These are too few for a pass.", "A lower arrangement may exist. A fragment that is no step's reactant has seldom had such a start.", "Of 161 random states and tops on covered faces, a search twice as long from another seed found one lower by over 0.1 eV for 29 (18%), by 1.12 eV at most, and only a higher one for 25. It found one for 1 of the 2 that had none.", "In 14 random cases with no spin in the narrower cells, VASP's r²SCAN+rVV10 gave the saddles' heights over their two ends within 0.008 eV of this program's on average (1.0% of their mean size), and 0.04 eV at worst."], "outcome": "Its barrier is unknown, which doesn't show that the step is slow. The search with the potential found no path from these reactants to these products. That may mean that the layer leaves it no room or reacts with it, or only that the search failed.", "reaction_energy_eV": {"covered": {"rev-vdW-DF2": 3.04, "r²SCAN+rVV10": 3.26, "optB88-vdW": 2.78, "RPBE": 3.82, "range": "1.04 eV, 32% of their mean size (0.48 eV without RPBE)", "signs": "agree"}}, "notes": ["Si2H6* is bound differently on the clean face (Si to 2 Mo and 2 Si; H to 1 Mo; Si to 1 Mo and 1 Si; H to 1 Si), so the two faces' values are of unlike states."], "doubts": ["Some of these results are doubtful; see the notes after them."], "notes_on_the_results": {"doubts": ["Si2H6*, with the layer, moves an atom of the slab by about 0.95 Å, so it doesn't simply lie on the face as that was cut.", "On PET-MAD 20 of 112 starts of Si2H6* broke up, so it may split where it reaches the slab, as most of those starts put it in a ready hole in the layer. Its state is only the lowest that stayed whole.", "SiH3*, with the layer, moves an atom of the slab by about 1.32 Å, so it doesn't simply lie on the face as that was cut."]}, "run_times": ["a search for a fragment's layers with the learned potential PET-MAD (104 atoms): 5,550 s on 16 vCPUs (AMD EPYC).", "anneals by molecular dynamics, and relaxations with a learned potential, and not DFT (96 atoms): 98 s on one shared H100.", "relaxations with a learned potential, and not DFT (96 atoms): 2 s on one shared H100.", "rev-vdW-DF2 relaxation of a slab in our DFT code, 4 runs (96 atoms): 118 to 146 s each on 16 vCPUs (AMD EPYC).", "rev-vdW-DF2 single point on a slab in our DFT code, with a search for lower electronic states (96 atoms): 389 s on 16 vCPUs (AMD EPYC).", "a search for a fragment's poses with the learned potential PET-MAD (80 atoms): 496 s on 16 vCPUs (AMD EPYC).", "a search for a step's saddles with the learned potential PET-MAD, 2 runs (80 to 104 atoms): 965 to 2,287 s each on 16 vCPUs (AMD EPYC).", "a search for a fragment's poses among spectators with the learned potential PET-MAD (104 atoms): 1,429 s on 16 vCPUs (AMD EPYC)."]}